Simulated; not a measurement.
{"formula": "Rb2Cd2(SO4)3", "space_group": "P2_13", "property": "spin–orbit splittings at the band edges", "method": {"name": "r²SCAN with spin–orbit coupling", "program": "dft", "known_error": "In our tests on 11 semiconductors with no atom heavier than tellurium, r²SCAN's split-off energies were typically 5% under the measured ones (in Carrier and Wei, arXiv:cond-mat/0403409), while its gaps are usually too narrow, and its spin splittings have had only one test against measurement (Sakano et al., arXiv:1205.3005)."}, "notes": ["The bands, and so the gap, were made self-consistent with spin–orbit coupling, with no atom moved.", "Coordinates of k are in the reciprocal axes of the conventional cell.", "The remaining notes are on the crystal's structure and ground state.", "The gap in r²SCAN is typically 20 to 30% too narrow, by our tests."], "values": {"r²SCAN_gap_without_the_coupling_eV": 4.76, "r²SCAN_gap_with_the_coupling_eV": 4.76, "valence_top_at": "near k = (0.42, 0, 0)", "conduction_bottom_at": "Γ", "valence_spin_splitting_meV": 1, "conduction_spin_splitting_meV": 0, "conduction_spin_splitting_coefficient_α_eV_Å": "under 0.05"}, "structure": {"cell": {"a": 10.402}, "sites": [["Rb", "4a", 0.0653, 0.0653, 0.0653], ["Rb", "4a", 0.3047, 0.3047, 0.3047], ["Cd", "4a", 0.5836, 0.5836, 0.5836], ["Cd", "4a", 0.8356, 0.8356, 0.8356], ["S", "12b", 0.0242, 0.7364, 0.1267], ["O", "12b", 0.0075, 0.599, 0.156], ["O", "12b", -0.0037, 0.8115, 0.2449], ["O", "12b", 0.0259, 0.9344, 0.78], ["O", "12b", 0.0827, 0.1579, 0.7614]], "relaxed_in": "r²SCAN", "starting_structure": "a measured one from the Crystallography Open Database"}, "ground_state": {"method": "r²SCAN", "program": "dft", "energy_above_hull_meV_per_atom": 0, "magnetic_order": "none"}, "notes_on_the_results": {"notes": ["Without the coupling, neither edge is a threefold level that lies clear of the other bands, so no split-off energy is given.", "Spins at the valence edge: the band's two branches lie 1.0 meV apart. The edge lies 0.050 Å⁻¹ from X, where time reversal makes them meet, and 3.1 meV higher than the band there. That is more than the splitting, so the edge has been moved by something else, and no linear coefficient describes it.", "Spins at the conduction edge: the band's two branches lie within 1 meV of each other. Near Γ they have no splitting that is linear in k, or one with a coefficient under 0.05 eV Å."]}, "run_times": {"this_property": ["r²SCAN+SOC single point with band energies (76 atoms, 3×3×3 k-mesh, with a search for the band edges over many further k-points): 22 min on 16 vCPUs (Intel Xeon)."]}}